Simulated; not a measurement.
{"formula": "V4Cr2Ga", "space_group": "R-3m", "property": "orbital make-up of the electronic states", "method": {"name": "r²SCAN, with Löwdin's projections of the states", "program": "our DFT code", "known_error": "In our tests on 61 crystals, our DFT code and VASP agreed within 0.05 eV on a centre and 1 point on a share nine times in ten, but another choice of orbitals often changes a share by 10 to 60% of itself, and typically moves a centre by 0.1 eV, or by 0.3 for an early metal's d and 0.7 for a metal's p."}, "notes": ["Our DFT code projects the states on free atoms' orbitals, made orthogonal by Löwdin's method, and our own script averages over energy, so counts and shares are approximate.", "A shell's centre is the mean energy of the middle 80% of its filled states, over all its element's atoms, and its marks are the means around their 10% and 90% points. Its count includes its share of the bonds, so a formally empty shell has one too.", "Energies are from the Fermi level, and states are counted down to −17 eV. A shell may have gaps between its marks, so its centre is a mean and needn't be a level. Weight in a distant band can pull a mark far out, and the centre too.", "Densities of states are of both spins, and are converged to about 5%, except beside narrow peaks and in dips. Those at the Fermi level are averaged over about 0.1 eV, so beside a steep edge they take in its tail.", "The rest of the states lies in shells that aren't named, such as most elements' outer s, or in no orbital, as between the atoms. Most metals' empty p shells aren't projected on, so their neighbours' counts and shares take in part of that weight.", "The remaining notes are on the crystal's structure and ground state.", "r²SCAN puts the magnetic metals Cr, Fe and Co too low in energy beside many of their compounds, so one that has been made can seem unstable, most of all where that element is among its competing phases.", "r²SCAN can give a metal moments that are too large, or that the real one lacks, and can choose the wrong order."], "structure": {"cell": {"a": 4.262, "c": 18.062}, "sites": [["V", "6c", 0, 0, 0.2844], ["V", "6c", 0, 0, 0.4262], ["Cr", "6c", 0, 0, 0.1449], ["Ga", "3a", 0, 0, 0]], "relaxed_in": "r²SCAN", "starting_structure": "a calculated one from the Alexandria database"}, "values": {"filled_shells": {"V 3d": {"electrons_per_atom": 4.0, "centre_eV": -1.27, "lower_mark_eV": -3.1, "upper_mark_eV": -0.3}, "Cr 3d": {"electrons_per_atom": 5.1, "centre_eV": -1.77, "lower_mark_eV": -3.0, "upper_mark_eV": -0.5}, "Ga 4s": {"electrons_per_atom": 1.2, "centre_eV": -7.16, "lower_mark_eV": -8.3, "upper_mark_eV": -3.5}, "Ga 4p": {"electrons_per_atom": 2.8, "centre_eV": -2.86, "lower_mark_eV": -4.8, "upper_mark_eV": -0.7}}, "states_at_the_fermi_level_per_eV_per_atom": 1.2, "mean_states_per_eV_per_atom_in_ranges_from_the_fermi_level": {"−1.5 to 0 eV": 1.44, "−0.3 to 0 eV": 1.35, "0 to 0.3 eV": 0.51, "0 to 1.5 eV": 0.54}, "shares_at_the_fermi_level_percent": {"V 3d": 64, "Cr 3d": 19, "Ga 4p": 5, "Ga 4s": 1, "the rest": 12}, "states_at_the_fermi_level_per_eV_per_atom_of_its_element": {"V 3d": 1.34, "Cr 3d": 0.79, "Ga 4s": 0.09, "Ga 4p": 0.43}}, "ground_state": {"method": "r²SCAN", "program": "our DFT code", "energy_above_hull_meV_per_atom": 127, "magnetic_order": "antiferromagnetic"}, "notes_on_the_results": {"notes": ["Within 1.5 eV of the Fermi level the density of states, per eV and atom and averaged over about 0.1 eV, is highest (2.33) at −0.55 eV. It stays above half of that from −0.72 to −0.12 eV. Within 1.5 eV of the Fermi level it is lowest (0.23) at +0.25 eV."]}, "run_times": {"this_property": ["Our DFT code, r²SCAN single point with density of states (7 atoms, 10×10×10 k-mesh, 18×18×18 k-mesh for the density of states, spin-polarised): 63 s on 16 vCPUs (AMD EPYC)."]}}